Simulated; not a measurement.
{"film": "amorphous Ga–Zn oxide (Ga:Zn = 1:1)", "defect": "an oxygen vacancy", "method": "Plane-wave PAW DFT in VASP 6.6.1, with the potentials In_d, Ga_d_GW, Zn, O and H, at 450 eV, in a periodic amorphous cell of about 72 metal atoms, made self-consistent at the one k-point (¼, ¼, ¼). Each run begins with a rough one in PBEsol, which in a charged cell gives a BRMIX warning, as it starts from neutral atoms. Every run is a single point at a structure that r²SCAN relaxed in our DFT code, in a cell that a learned potential had quenched. A defect's structure is a minimum from a search about one site. It needn't be the lowest there, nor its charge the stable one. The cell has one defect for about 100 O, and a uniform background cancels any charge. Its O are matched to the perfect film's by the least movement, which also names any vacant site, and a distance from the defect is from the nearest of that site and its H. r²SCAN and LAK are meta-GGAs, and HSE06 is a screened hybrid. A quadrupole coupling, as NMR sees it, is C_Q = eQV_zz/h, where V_zz is the largest principal value in size of the electric field gradient at the nucleus, with the atoms at rest and no spin. η is that tensor's asymmetry, from 0 to 1, and near 1 the sign of C_Q means little. Q is 2.85783 for ²H, −25.58 for ¹⁷O, 772 for ¹¹⁵In, 107 for ⁷¹Ga and 122 for ⁶⁷Zn, in mb (Pyykkö, Mol. Phys. 116, 1328, 2018), the last good to 8%. The cores are frozen, so their polarisation is left out. The atoms described are any H, any hydroxyl's O, the nearest metal to any H on metal and, where electrons are trapped, the nearby metal or pair of metals whose spheres gain most s electrons in r²SCAN. Beside an H, those must also match the metals that hold the electrons in our DFT code. If that leaves no O or no metal, the most changed one is added, which is that within 4 Å whose 1s level the defect moves most, up or down. In, Ga and Zn count as bonded to O within 2.65, 2.35 and 2.5 Å, and to H within 2.45, 2.2 and 2.25, and H to O within 1.3.", "film's_making": "The film is modelled by 8 cubic, periodic and stoichiometric cells of 162 atoms, with no surface and no hydrogen of their own. A learned potential cooled each from a melt, at 10 K/ps from 1,900 to 700 K, at no pressure. r²SCAN relaxed the cells to zero pressure, though a cube keeps a shear stress of about 1 GPa, and aged them: it put a vacancy (neutral, and +2) or a proton at each O, or a hydride beside each metal atom, relaxed, undid that and relaxed again, and kept any form that was over 0.04 eV lower with no O–O or metal–metal bond. A wider search can still find lower ones. A sputtered or ALD film isn't made so, and its structure may differ.", "known_errors": "Against PySCF's r²SCAN with all electrons in 11 small molecules, the gradients at In, Ga and Zn were on average 10 to 12% too small with the usual potentials, and 2 to 4% with semicore ones, which free the next s and p shells. With either they were about 4% too small at O, and 3% too large at H. In four cells of amorphous InGaZnO₄, semicore potentials raised In's by 10%, Ga's by 9% and Zn's by 4%. No value here is corrected for that. In five defects' cells with the usual potentials, a cutoff of 600 eV or four k-points moved an element's in r²SCAN by under 1% on average. No larger cell was tried, and no second code has repeated a film.", "lab_check": "Against seven measured couplings of Zn, Ga and O in crystalline oxides and hydroxides, r²SCAN's median miss was 20%, which misses our bar of 15%, LAK's 20% and HSE06's 18%. r²SCAN's were 20 to 26% too small at three Ga, 43% at the one Zn, and up to 17% too large at three O. With semicore potentials, which we tried afterwards, its median miss was 18%. We found none at In or H, or in a film.", "series": "Quadrupole couplings: oxygen vacancies in amorphous Ga–Zn oxide (Ga:Zn = 1:1)", "cell": {"name": "cell 3, site 78", "atoms_with_no_defect": "Ga36 Zn36 O90", "side_Å": 12.71, "film's_density_g/cm³": 5.17}, "charge": "0", "metals_about_the_vacant_site_in_the_perfect_film": "GaZn2", "atoms_within_4_Å_of_the_defect_or_described_below,_by_their_numbers_in_this_cell,_xyz_in_Å": "the vacant site: 0.00 0.00 0.00; Ga 19: -0.60 1.33 -0.30; Zn 46: 1.03 -0.55 -1.11; Zn 56: -1.26 -0.96 0.83; O 114: -0.53 -0.49 2.64; O 98: -0.96 2.15 1.60; Zn 69: 0.52 1.16 2.60; O 104: -2.27 1.57 -1.13; O 94: 2.23 -1.98 -0.53; O 121: 0.24 2.91 -0.85; O 105: 1.97 1.82 1.48; O 155: -1.55 -2.73 0.22; O 86: -2.97 0.09 1.18; O 128: 2.24 0.82 -2.14; O 90: 0.52 -0.93 -3.04; Zn 47: 1.83 3.28 0.22; Ga 2: -2.70 1.70 2.03", "nuclei": [{"nucleus": "¹⁷O of atom 94", "is": "the most changed O within 4 Å", "neighbours_(and_how_many_O_each_metal_has)": "Ga at 1.83 Å (4 O), Zn at 1.91 Å (4 O), Zn at 1.94 Å (3 O)", "from_the_defect_Å": 3.03, "in_the_perfect_film": "Ga at 1.81 Å (4 O), Zn at 1.89 Å (4 O), Zn at 1.90 Å (4 O)", "moved_from_there_Å": 0.18, "in_the_perfect_film_in_r²SCAN": {"C_Q_MHz": 5.25, "η": 0.55}, "C_Q_MHz": {"r²SCAN": 5.52, "LAK": 5.03, "HSE06": 5.74}, "η": {"r²SCAN": 0.75, "LAK": 0.8, "HSE06": 0.74}}, {"nucleus": "⁷¹Ga of atom 19", "is": "a metal with a share of the trapped electrons", "neighbours": "O at 1.87, 1.88 and 2.10 Å; nearest metal Zn at 2.62 Å", "from_the_defect_Å": 1.49, "in_the_perfect_film": "O at 1.79, 1.82, 1.83 and 1.96 Å; nearest metal Zn at 2.99 Å", "moved_from_there_Å": 0.33, "s_electrons_gained_in_r²SCAN": 0.1, "in_the_perfect_film_in_r²SCAN": {"C_Q_MHz": 22.9, "η": 0.82}, "C_Q_MHz": {"r²SCAN": 28.2, "LAK": -29.0, "HSE06": -29.5}, "η": {"r²SCAN": 0.99, "LAK": 0.98, "HSE06": 1.0}}], "other_atoms_within_4_Å": {"columns": "the atom (and its neighbours), its distance from the defect in Å, C_Q in MHz in the perfect film in r²SCAN, the same here in r²SCAN, LAK and HSE06, and η here in r²SCAN", "rows": ["Zn 46 (3 O, was 4 O) 1.62 24.9 16.5 17.2 17.3 0.69", "Zn 56 (3 O, was 4 O) 1.79 -21.0 -24.1 -24.1 -25.1 0.48", "O 114 (GaZn2) 2.74 4.45 4.98 4.60 5.13 0.62", "O 98 (Ga2Zn2) 2.84 2.93 3.00 2.88 3.06 0.64", "Zn 69 (4 O) 2.89 28.4 26.9 27.5 27.3 0.54", "O 104 (Ga2Zn) 2.98 5.10 5.11 4.71 5.34 0.77", "O 121 (Ga2Zn) 3.04 4.53 4.93 4.61 5.04 0.64", "O 105 (GaZn2) 3.07 5.25 4.86 4.50 5.04 0.33", "O 155 (Zn3) 3.15 5.20 5.43 5.01 5.63 0.33", "O 86 (GaZn2, was Ga2Zn2) 3.19 -2.46 2.94 2.75 3.03 0.64", "O 128 (Ga2Zn) 3.20 4.64 5.05 4.64 5.26 0.39", "O 90 (GaZn2) 3.23 3.36 3.91 3.59 4.04 0.48", "Zn 47 (4 O) 3.76 -12.4 -10.5 -10.6 -10.8 0.93", "Ga 2 (4 O) 3.79 17.2 15.1 15.3 15.8 0.56"]}, "run_times": ["r²SCAN ground state, with core levels and field gradients, in VASP, 2 runs (161 to 162 atoms): 385 to 445 s each on 16 vCPUs (Intel Xeon).", "LAK ground state, with core levels and field gradients, in VASP (161 atoms): 631 s on 16 vCPUs (Intel Xeon).", "HSE06 ground state, with core levels and field gradients, in VASP (161 atoms): 2,941 s on 16 vCPUs (Intel Xeon)."]}